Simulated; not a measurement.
{"film": "RuAl", "face": "RuAl(110)", "precursor": "RuO4", "co_reactants": ["Al(CH3)3", "H2"], "about": "A calculated cycle of thermal atomic layer deposition (ALD), in growth on one face of the film itself, so it says nothing of nucleation on another material. Its values are calculated, and use a measurement only where they say so. The precursor and the process may never have been tried, and volatility wasn't calculated. * marks an adsorbed species, (g) a gas and (s) a solid. Formulas show which atoms are joined, and no multiple bonds.", "caveat": "In rev-vdW-DF2's tests of this slab with Cl, CO and an adatom, a finer k-mesh than the energies' moved an energy of adsorption by up to 0.007 eV (0.4%), a wider cell (where the site was the same) by 0.01 eV (0.6%), and more held layers by 0.05 eV (2.7%), where the percentages are of those energies' mean size. The clean slab has no moment in rev-vdW-DF2, but r²SCAN+rVV10 has a magnetic state that is 1 meV an atom lower, which isn't used.", "series": ["Thermal ALD on RuAl(110) with Al(CH3)3 and then H2, in which the metal's precursor changes", "Thermal ALD on RuAl(110) from RuO4, in which the co-reactant changes", "Thermal ALD from RuO4 and Al(CH3)3 and then H2, in which the film or its face changes"], "conditions": "RuO4 at 10 Pa for 2 s, then Al(CH3)3 at 100 Pa for 10 s, then H2 at 100 Pa for 10 s, each followed by 5 s in vacuum. Single Al(CH3)3 units are in equilibrium with larger molecules, which are taken to land as such units with no barrier.", "method": {"slab": "The slab was cut from the crystal at rev-vdW-DF2's lattice (a = 2.993 Å), and is 6.3 Å thick, with its lowest 50% of atoms held and Al and Ru outermost. In rev-vdW-DF2 its surface energy is 42% above that of the lowest face that was tried, (100), at chemical potentials midway between those of the film's equilibria with its two neighbouring solids.", "dft": "Plane-wave PAW DFT in our DFT code. Each adsorbed fragment and each step was calculated alone on a slab about 11 to 14 Å wide. Learned potentials proposed poses and paths, and rev-vdW-DF2 gave the structures and the adsorbates' harmonic vibrations. r²SCAN+rVV10, optB88-vdW and RPBE are single points on those. optB88-vdW is close kin to rev-vdW-DF2, so their agreement shows little. RPBE has no dispersion, and can leave a molecule unbound on those structures, which acts as a false barrier to its landing, so its kinetics means little for bulky precursors. r²SCAN+rVV10 would make this slab a magnet, so for states with a moment it ran without spin, and rev-vdW-DF2's change with spin was added. ", "network": "The steps were listed by rule: the loss of each ligand, the scissions of small fragments, chosen transfers of H and of ligands, and the ways to volatile products. A step outside that list may be faster. A metal complex or silane that any of our cycles doses is taken only in the pose in which it lands, even where a step makes it on the face. Some have a form that is lower by 0.2 to about 2 eV, so such a step can be far too slow. No step here joins C* to C2*, which can matter. The co-reactant by itself runs on all this cycle's steps, which depend on the precursor's ligands, so its own deposit, and whether growth counts as self-limited, can differ greatly between cycles on one face.", "rates": "Harmonic transition-state theory, on the adsorbates' own modes less a saddle's lowest, with those under 50 cm⁻¹ raised to that, and ideal gases with their full entropy. There's no tunnelling, and equivalent paths count once. Diffusion and a molecule's landing in its adsorbed state are assumed to have no barrier. An atom joins or leaves a solid, with no barrier, as a bare adatom. On a flat face a lone one usually lies well above the solid, so the last ligand may leave more easily at a real step or island. A metal atom can also do so with one of the face's O, as at a kink, and in a further run with one halogen. Either can give etching, which may or may not be real. Where DFT's layers of a compound film's own elements, or of Al or Zn, gather into islands, atoms also pass straight between those and the solids, which can speed etching as well as growth, though a step's values are a lone adatom's. Other atoms first have to leave theirs.", "simulation": "Our own mean-field rate equations, with 15 sites a nm² and nothing fitted to measurements, ran from the clean face for up to 100 cycles. Residues can go on building up for thousands, so even a growth that isn't marked as still changing may later fall, or stop. By-products never return, one with a metal, Si or B but no C or H leaves no faster than its vapour pressure in that functional allows (where it isn't also a reactant, and the calculated solids and 100 Pa of O2 can make it up; RPBE's is often many powers of ten above the others', and can give false etching), and the face keeps its structure. In a cycle, residues stay on top and block the face, and a solid that their chemical potentials favour is only noted. The precursor was also run by itself, on the steps that all its cycles on this face share, and once more with its metal's carbides, nitrides, oxides and phosphides free to grow and one atomic layer of the film within reach. Any carbon of its own can also become graphite, with no barrier, in a third such run, and in no other. In those three its own O, and its N except on a nitride, are crowded as its other fragments are. No other solid has a surface of its own, so the model can miss the growth of an oxide that ends a real window. The cycles ended sooner only where they repeated exactly, or were very slow to integrate. Any others are marked as still changing if their deposit varied by over 5% plus 0.005 atoms a nm² in the last 30, unless they swing. A swing's mean can depend on the time steps. The metal and each calculated compound of the film's two elements can grow, with no barrier to nucleation or to mixing, though a bare metal atom reaches a compound only through its pure solid, and one atomic layer of the earlier film can react in each cycle, or in the whole of a reactant's run by itself. Many windows rest on that depth. Bare foreign adatoms that are under 1e-20 a site name no solid, unless the face also holds islands of them, or bare carbon chains.", "crowding": "A fragment's binding weakens as in DFT's layers of it, or of one with the same two or more atoms other than H, and steeply beyond the densest, which a small cell can make too sharp for a large ligand. Any other, and NH3, is raised by the layer's spreading pressure times its van der Waals footprint, and if it's volatile by at most its binding. Any attraction in DFT's layers is left out, unless single atoms gather into islands. A gas with a calculated vapour pressure counts as volatile above 1e-4 Pa, a sharp switch that can itself start or stop the growth. Only this cycle's own layers lend their curves, so another cycle on this face may crowd the same fragment differently. A molecule that may lie on top of the layer takes almost no room, so one that evaporates slowly can pile up past a layer. A metal complex's saddle is raised as its reactants are, and any other by the mean of its two sides. There are no hydrogen bonds between unlike species, so NH3 and H2O are hindered too much. In 5678 of our rev-vdW-DF2 calculations of a fragment or a saddle in a layer of another, made after this rule was chosen, the mean rise was 0.52 eV, and 0.80 eV by this rule, whose mean error was 0.50 eV (77% of the rises' mean size). 40% of those layers were of O, CO, Cl or F, and 75% on pure metals. A full layer can jam, since a step's products need their whole size in it, which can give a false lack of growth. Growth can be very sensitive to those sizes: making one residue 7% smaller cut one cycle's a hundredfold, and giving fragments that differ only in H their own sizes, in place of one, moved some onsets by over 200 K, in several functionals alike. The model also assumes that H crowds only H, that bare metal atoms crowd only each other, that a co-reactant's own O, N, halogen, Si, B, Al or Zn species crowd only each other (but for O beside a halide or oxide precursor), and that all the rest crowd each other. In DFT's layers those groups do crowd each other. The assumption stands in for a real layer's defects and for reactions on top of it, so the groups' amounts can add up to more than a real face holds. One further run has a single group."}, "checks_against_measurements": ["This model missed our pass mark against published processes (70% of each outcome right, and temperatures within 50 K, better than guessing their median and 75% in order). So did an earlier version, whose cases guided its changes. It ran at its own doses, on flat faces, and is fitted to no case, but wasn't built blind to any. Growth counted, self-limited or not, at any temperature that the paper tried, unless one foreign solid stayed favoured. The figures are rev-vdW-DF2's. Its new cases are too few for a pass. Of 6 processes that grew the metal, it grew it in 3, but all of those are just old cases with one more dose. In 6 that grew an oxide or a nitride, it grew no metal, but nothing else either. For 7 precursors, its temperatures of decomposition were a mean 219 K from the published ones (42% of the absolute temperature; +162 K with its sign), or 120 K (23%; +40 K) if their carbon can become graphite, against 85 K for guessing their median. Many of the published ones are only upper bounds, and one is disputed. On the old cases, which are no test of the changes, it grew the metal in 19 of the 24 that did (RPBE in 4, and rev-vdW-DF2 in 2 if every adsorbate crowds every other), and wrongly in 3 of the 11 that didn't. It was off by 78 K (16%; +58 K) in 18 lowest reported temperatures of growth, against 47 K for guessing, and by 267 K (50%; +255 K) in 8 of decomposition, or 126 K (24%; +37 K) with graphite, against 86 K. Temperatures outside 50 to 650 °C count as those ends, and without graphite 9 of the 15 precursors didn't decompose below 650 °C. Most of the processes that grew the metal burn the ligands of Ru, Rh or Ir, and none confirms the model's growth from a chloride, or of a silicide or an aluminide.", "The model also missed our pass mark on published processes for Co, Cu, Ni, Pt, W and four nitrides, with no silicide or aluminide among them. They were listed beforehand, but the model was then changed after runs on closely related cycles, and a few weren't calculated. In rev-vdW-DF2 it grew the metal in 13 of 15 that did (7 if every adsorbate crowds every other, and 4 in RPBE), though two of those were only a Cu precursor's own decomposition. The count stayed at 13 until more of nitrogen's steps were added, which made it 14, but that came after these results had been seen, so the gain is no test. It grew the metal in just 2 of 12 more that had been set aside as poorer tests. It grew a conducting nitride in 2 of 10 that did, and only from 450 °C. Of 28 that gave an oxide, another nitride or nothing, it wrongly grew the conductor in 11 (4 with that crowding), and nothing in 14. With O₂ or O₃ as the only co-reactant, all 12 processes of Co, Cu, Ni and W really gave oxides, but it gave the metal in 7. It was off by a mean 122 K (23% of the absolute temperature; +89 K with its sign) in 11 lowest reported temperatures of growth, most of all on the nitrides, against 79 K for guessing their median. In 11 temperatures of decomposition, many only bounds and none on Cu or Ni, it was off by 264 K (51%; +264 K), or 135 K (26%; +84 K) with graphite, against 66 K. Those figures count as 650 °C the 2 that didn't grow below that, and the 7 that didn't decompose (1 with graphite).", "Against the tabulated enthalpies of 26 whole reactions of 12 precursors (halides, carbonyls and RuO₄), for each molecule of precursor, the mean absolute error was 1.57 eV (47% of the mean size) in rev-vdW-DF2, 1.59 (47%) in r²SCAN+rVV10, 1.94 (57%) in optB88-vdW and 1.76 (52%) in RPBE. Every one was too far uphill in every method, so the methods' spread doesn't show this error. VASP repeated three of them in all but RPBE, and was a further 0.05 to 0.36 eV uphill (2% to 13% of the error). In rev-vdW-DF2, 93 differences between them of over 0.3 eV (5.1 on average) were 15% off, and 95% had the right sign. So rev-vdW-DF2 missed our pass mark (0.5 eV and 15%). For 3 that burn two precursors' ligands, the mean absolute error was 5.53 eV (8.9% of the mean size) in rev-vdW-DF2, 4.46 (7.1%) in r²SCAN+rVV10, 5.67 (9.1%) in optB88-vdW and 4.88 (7.8%) in RPBE. So rev-vdW-DF2 missed our pass mark (the same).", "Against 15 barriers of small molecules on Ru, Rh, Ir and NiAl, derived from measurements (three are those of functionals that match molecular beams, one of them RPBE), the mean absolute error was 0.41 eV (46% of the mean size) in rev-vdW-DF2, 0.50 (55%) in r²SCAN+rVV10, 0.35 (39%) in optB88-vdW and 0.16 (18%) in RPBE. On average rev-vdW-DF2 put the 7 from the gas 0.56 eV (77%) too low, the 5 splittings on the surface 0.29 eV (31%) too low and the 3 recombinations 0.28 eV (22%) too high. In rev-vdW-DF2, 29 differences between them of over 0.2 eV (0.87 on average) were 58% off, and 86% had the right sign. So rev-vdW-DF2 missed our pass mark (0.2 eV and 25%, with differences under 50% off and 85% right in sign). RPBE met it. Trends between faces are barely tested. No measured case had a halogen, a precursor or a large ligand, or was on Mo or a silicide.", "Against 9 binding energies of H, O and small molecules on Ru, Rh and Ir, derived from measurements, the mean absolute error was 0.33 eV (29% of the mean size) in rev-vdW-DF2, 0.49 (43%) in r²SCAN+rVV10, 0.33 (29%) in optB88-vdW and 0.29 (25%) in RPBE. In rev-vdW-DF2, all of them were too strong. RPBE's error is mostly that of NH₃ and two alkanes, which it binds too weakly or not at all. In rev-vdW-DF2, 7 differences between them of over 0.2 eV (0.61 on average) were 25% off, and 100% had the right sign. So rev-vdW-DF2 missed our pass mark (0.2 eV and 25%, with differences under 50% off and 85% right in sign). Trends between faces are barely tested. No measured case had a halogen, a precursor or a large ligand, or was on Mo or a compound."], "this_network": {"fragments": 50, "steps": {"with a saddle": 74, "with no saddle on their lowest proposed path": 3, "with an estimated top": 2, "dropped, since a fragment of theirs falls apart by itself": 1}, "layers": 13}, "how_steps_are_given": "Each functional's list is the reaction energy and the barrier (electronic, in eV), and log10 of the rate constant per second at 200, 300 and 400 °C. All are for the bare face, and count from reactants that lie apart, so crowding changes them. A rate is the constant times each reactant's coverage, and a landing's is for one site at its dose's pressure. The bonds and the prefactor are rev-vdW-DF2's, and the prefactor goes with the electronic barrier at 300 °C. The lists of fastest steps rank only scissions, chosen transfers and desorption, and not additions or most other reverse steps, which may be faster.", "cycle": {"simulation": "rev-vdW-DF2's at 225 °C", "outcome": "self-limited growth, off the film's composition, with solid Al2O3 favoured", "its last cycle's balance for each Ru atom, to two figures, without traces but with side reactions, which an endless supply of gas can make huge": "0.059 Al(CH3)3(g) + RuO4(g) + 3.8 H2(g) → 0.058 RuAl(s) + 0.94 Ru(s) + 0.075 CO(g) + 0.053 CH3(g) + 0.046 CH4(g) + 3.9 H2O(g)", "route": "One closed route along that cycle's net flows, for one unit of Ru. Others run beside it, so its net reaction needn't be the balance. On balance this route takes up no Al(CH3)3.", "net": {"reaction": "RuO4(g) + 4 H2(g) → Ru(s) + 4 H2O(g)", "electronic energy, and free energy at 200, 300 and 400 °C with each gas at 1 bar, in eV": {"rev-vdW-DF2": [-6.41, -5.45, -5.4, -5.34], "r²SCAN+rVV10": [-7.19, -6.22, -6.18, -6.12], "optB88-vdW": [-6.09, -5.13, -5.08, -5.02], "RPBE": [-5.98, -5.02, -4.97, -4.91]}, "agreement": "The functionals agree on the sign at 300 °C, where they differ by up to 1.21 eV, or 22% of its mean size.", "by_other_methods": {"about": "Enthalpy at 298 K, partly from measurement. The gases and the solid's free atoms are in each method, in Gaussians, with rev-vdW-DF2's vibrations. The atoms condense by their elements' measured enthalpies of sublimation (CRC Handbook, 2000), and a compound forms from its elements in rev-vdW-DF2. It has no spin–orbit coupling, whose lowering of a heavy atom would put deposition further downhill. No rate or simulation uses it. Against the tabulated enthalpies of 12 reductions of gaseous halides and oxides by H₂, the mean absolute error was 0.46 eV (20% of the mean size) in ωB97M-V, 0.55 (23%) in ωB97M(2) and 0.35 (15%) in CCSD(T). So ωB97M-V missed our pass mark (0.5 eV and 15%). On the 26 reactions by which the slabs' methods were checked, the mean absolute error was 0.72 eV (21% of the mean size) in ωB97M-V, 0.85 (25%) in ωB97M(2) and 0.32 (9.4%) in CCSD(T). On the 3 that burn ligands, the mean absolute error was 1.68 eV (2.7% of the mean size) in ωB97M-V, 1.68 (2.7%) in ωB97M(2) and 0.32 (2.1%) in CCSD(T) (on the 1 that gave a value). No scored case had Rh or Ir.", "enthalpy_at_25_°C_eV": {"CCSD(T)": -7.99, "ωB97M-V": -9.75, "ωB97M(2)": -7.31}}}, "doses": [{"dose": "RuO4", "sum": "RuO4(g) → Ru(s) + 4 O*", "steps": [{"step": "RuO4(g) → RuO4*", "rev-vdW-DF2": [-6.36, 0.0, 3.8, 3.8, 3.7], "r²SCAN+rVV10": [-7.05, 0.0, 3.8, 3.8, 3.7], "optB88-vdW": [-6.66, 0.0, 3.8, 3.8, 3.7], "RPBE": [-4.11, 0.0, 3.8, 3.8, 3.7]}, {"step": "RuO4* → RuO3* + O*, with no saddle by assumption", "note": "Many starts of RuO4* fell apart as they relaxed on the learned potential PET-MAD, so the simulation lets it split and rejoin with no saddle, beside any path that has one. DFT didn't test that.", "reaction_energy_eV": {"rev-vdW-DF2": -0.13, "r²SCAN+rVV10": -0.18, "optB88-vdW": 0.01, "RPBE": -0.53}}, {"step": "RuO3* → RuO2* + O*", "note": "Its lowest proposed path had no saddle. Any further barrier is the height of a pose on that path over the lowest one.", "rev-vdW-DF2": [-0.71, 8.4, 9.1, 9.6], "r²SCAN+rVV10": [-0.92, 0.09, 11.4, 11.5, 11.6], "optB88-vdW": [-0.73, 0.35, 8.6, 9.2, 9.7], "RPBE": [-0.35, 0.61, 5.9, 7.0, 7.7], "log10_prefactor": 12.3}, {"step": "RuO2* → RuO* + O*", "rev-vdW-DF2": [-0.22, 0.32, 9.8, 10.4, 10.8], "r²SCAN+rVV10": [-0.18, 0.42, 8.8, 9.5, 10.1], "optB88-vdW": [-0.14, 0.3, 9.9, 10.5, 10.9], "RPBE": [-0.54, 0.14, 11.7, 12.0, 12.2], "bonds_at_the_saddle": "Ru–O 3.00 Å", "log10_prefactor": 13.2}, {"step": "RuO* → Ru(s) + O*, as at a kink, with no saddle by assumption", "reaction_energy_eV": {"rev-vdW-DF2": -2.07, "r²SCAN+rVV10": -2.3, "optB88-vdW": -2.05, "RPBE": -1.58}}]}, {"dose": "H2", "sum": "4 H2(g) + 4 O* → 4 H2O(g)", "steps": [{"step": "H2(g) → H2*", "times": "4", "rev-vdW-DF2": [-0.78, 0.0, 5.8, 5.7, 5.7], "r²SCAN+rVV10": [-0.94, 0.0, 5.8, 5.7, 5.7], "optB88-vdW": [-0.69, 0.0, 5.8, 5.7, 5.7], "RPBE": [-0.56, 0.0, 5.8, 5.7, 5.7]}, {"step": "H2* → 2 H*, with no saddle by assumption", "times": "4", "note": "Many starts of H2* fell apart as they relaxed on the learned potential PET-MAD, so the simulation lets it split and rejoin with no saddle, beside any path that has one. DFT didn't test that.", "reaction_energy_eV": {"rev-vdW-DF2": -0.52, "r²SCAN+rVV10": -0.66, "optB88-vdW": -0.5, "RPBE": -0.49}}, {"step": "H* + O* → OH*", "times": "8", "rev-vdW-DF2": [0.62, 1.42, -1.4, 1.2, 3.0], "r²SCAN+rVV10": [0.8, 1.7, -4.4, -1.3, 0.9], "optB88-vdW": [0.59, 1.41, -1.3, 1.3, 3.1], "RPBE": [0.53, 1.4, -1.2, 1.4, 3.2], "bonds_at_the_saddle": "O–H 1.39 Å", "log10_prefactor": 13.7}, {"step": "2 OH* → H2O* + O*", "times": "4", "rev-vdW-DF2": [0.3, 0.6, 6.7, 7.7, 8.3], "r²SCAN+rVV10": [0.21, 0.52, 7.6, 8.4, 8.9], "optB88-vdW": [0.34, 0.64, 6.4, 7.4, 8.1], "RPBE": [0.1, 0.58, 7.0, 7.9, 8.5], "bonds_at_the_saddle": "O–H 1.19 Å, H–O 1.27 Å", "log10_prefactor": 13.0}, {"step": "H2O* → H2O(g)", "times": "4", "rev-vdW-DF2": [0.54, 0.54, 9.8, 10.6, 11.1], "r²SCAN+rVV10": [0.66, 0.66, 8.5, 9.5, 10.2], "optB88-vdW": [0.53, 0.53, 9.8, 10.6, 11.1], "RPBE": [0.18, 0.18, 13.0, 13.1, 13.1], "log10_prefactor": 15.3}]}]}, "competing_reactions": {"fastest_steps_of_each_reactant_and_ligand": {"RuO4*": [{"step": "RuO4* → RuO3* + O*, with no saddle by assumption", "values": "as above"}, {"step": "RuO4* → RuO3* + O*", "note": "In DFT further bonds parted beyond its top.", "rev-vdW-DF2": [-0.13, 0.34, 10.1, 10.7, 11.2], "r²SCAN+rVV10": [-0.18, 0.35, 9.9, 10.6, 11.0], "optB88-vdW": [0.01, 0.3, 10.4, 11.0, 11.4], "RPBE": [-0.53, 0.25, 11.0, 11.4, 11.8], "bonds_at_the_saddle": "Ru–O 2.59 Å", "log10_prefactor": 13.7}, {"step": "RuO4* → RuO4(g)", "rev-vdW-DF2": [6.36, 6.36, -49.8, -38.1, -29.9], "r²SCAN+rVV10": [7.05, 7.05, -57.2, -44.2, -35.1], "optB88-vdW": [6.66, 6.66, -53.0, -40.7, -32.1], "RPBE": [4.11, 4.11, -25.9, -18.3, -13.1], "log10_prefactor": 17.8}], "Al(CH3)3*": [{"step": "Al(CH3)3* → Al(CH3)2* + CH3*", "note": "In DFT further bonds parted beyond its top.", "rev-vdW-DF2": [-0.37, 0.09, 11.5, 11.6, 11.7], "r²SCAN+rVV10": [-0.41, 0.11, 11.2, 11.4, 11.5], "optB88-vdW": [-0.26, 0.11, 11.2, 11.4, 11.5], "RPBE": [-0.27, 0.11, 11.2, 11.4, 11.5], "bonds_at_the_saddle": "Al–C 2.38 Å", "log10_prefactor": 12.4}, {"step": "Al(CH3)3* → Al(CH3)3(g)", "rev-vdW-DF2": [1.85, 1.85, -0.7, 2.6, 4.9], "r²SCAN+rVV10": [2.16, 2.16, -4.0, -0.2, 2.5], "optB88-vdW": [1.77, 1.77, 0.2, 3.3, 5.5], "RPBE": [0.73, 0.73, 11.3, 12.5, 13.1], "log10_prefactor": 18.9}], "H2*": [{"step": "H2* → 2 H*", "rev-vdW-DF2": [-0.52, 0.02, 13.0, 13.1, 13.1], "r²SCAN+rVV10": [-0.66, 0.01, 13.0, 13.1, 13.1], "optB88-vdW": [-0.5, 0.03, 13.0, 13.1, 13.1], "RPBE": [-0.49, 0.02, 13.0, 13.1, 13.1], "bonds_at_the_saddle": "H–H 1.18 Å", "log10_prefactor": 13.2}, {"step": "H2* → H2(g)", "rev-vdW-DF2": [0.78, 0.78, 6.4, 7.8, 8.7], "r²SCAN+rVV10": [0.94, 0.94, 4.7, 6.4, 7.5], "optB88-vdW": [0.69, 0.69, 7.4, 8.6, 9.4], "RPBE": [0.56, 0.56, 8.7, 9.7, 10.4], "log10_prefactor": 14.7}, {"step": "H2* + O* → OH* + H*", "note": "Its top is the highest of several saddles.", "rev-vdW-DF2": [0.1, -1.2, 1.3, 3.0], "r²SCAN+rVV10": [0.14, 1.59, -3.5, -0.6, 1.4], "optB88-vdW": [0.09, 1.35, -1.0, 1.4, 3.1], "RPBE": [0.04, -1.2, 1.2, 2.9], "bonds_at_the_saddle": "H–H 1.11 Å, H–O 1.28 Å", "log10_prefactor": 13.3}], "CH3*": [{"step": "CH3* → CH2* + H*", "rev-vdW-DF2": [-0.27, 0.3, 10.8, 11.2, 11.5], "r²SCAN+rVV10": [-0.37, 0.31, 10.6, 11.1, 11.4], "optB88-vdW": [-0.24, 0.33, 10.4, 10.9, 11.2], "RPBE": [-0.24, 0.32, 10.6, 11.1, 11.4], "bonds_at_the_saddle": "C–H 1.59 Å", "log10_prefactor": 13.8}, {"step": "CH3* → CH3(g)", "rev-vdW-DF2": [2.2, 2.2, -6.2, -2.2, 0.5], "r²SCAN+rVV10": [2.17, 2.17, -5.8, -1.9, 0.8], "optB88-vdW": [2.08, 2.08, -4.8, -1.1, 1.5], "RPBE": [1.58, 1.58, 0.4, 3.2, 5.2], "log10_prefactor": 17.1}]}, "the_precursor_alone": {"about": "One dose and purge of the precursor on the clean face at 400 °C, in rev-vdW-DF2's simulation.", "gases_given_off_less_taken_up_per_nm2": {"RuO4(g)": -5.4, "RuO3(g)": 0.018}, "left_on_each_nm2": {"O*": 16, "AlO*": 5.5, "Al*": 0.14}, "one_of_its_routes": "RuO4(g) → Ru(s) + 4 O*", "steps": [{"step": "RuO4(g) → RuO4*", "values": "as above"}, {"step": "RuO4* → RuO3* + O*, with no saddle by assumption", "values": "as above"}, {"step": "RuO3* → RuO2* + O*", "values": "as above"}, {"step": "RuO2* → RuO* + O*", "values": "as above"}, {"step": "RuO* → Ru(s) + O*, as at a kink, with no saddle by assumption", "values": "as above"}]}, "by_thermodynamics": {"about": "Each reactant's most favourable overall reaction by itself or with the film, whatever its rate, among the calculated solids and this network's gases, by rev-vdW-DF2's free energy at 300 °C.", "RuO4": {"reaction": "8/3 RuAl(s) + RuO4(g) → 4/3 Al2O3(s) + 11/3 Ru(s)", "electronic energy, and free energy at 200, 300 and 400 °C with each gas at 1 bar, in eV": {"rev-vdW-DF2": [-14.75, -13.43, -13.17, -12.92], "r²SCAN+rVV10": [-15.98, -14.67, -14.41, -14.16], "optB88-vdW": [-15.32, -14.0, -13.75, -13.49], "RPBE": [-11.59, -10.28, -10.02, -9.76]}, "agreement": "The functionals agree on the sign at 300 °C, where they differ by up to 4.39 eV, or 34% of its mean size."}, "Al(CH3)3": {"reaction": "2 RuAl(s) + Al(CH3)3(g) → Ru2Al3(s) + 3/4 C(s) + 9/4 CH4(g)", "electronic energy, and free energy at 200, 300 and 400 °C with each gas at 1 bar, in eV": {"rev-vdW-DF2": [-2.11, -2.4, -2.47, -2.52], "r²SCAN+rVV10": [-2.29, -2.58, -2.64, -2.7], "optB88-vdW": [-1.95, -2.24, -2.3, -2.36], "RPBE": [-1.98, -2.27, -2.34, -2.4]}, "agreement": "The functionals agree on the sign at 300 °C, where they differ by up to 0.34 eV, or 14% of its mean size."}, "H2": "none"}, "decomposition_in_the_gas": {"method": "Single points in Gaussian bases in our DFT code, on PBE0-D3(BJ) structures, for the single steps that a search with the learned potential OrbMol-v2 found likeliest. Saddles have transition-state theory's rates, and bonds that break without one a ceiling, from rejoining at every collision. The rates are for 10 Pa of the vapour in 100 Pa of N2, and are forward ones alone, so less is lost where the products rejoin. Surfaces, chains and routes of several steps aren't counted, and can be far faster. Against 5 measured rates of silanes' and aluminium alkyls' eliminations at high pressure, the rates were off by a mean factor of 18.1 in ωB97M-V, 19.8 in PBE0-D3(BJ) and 86.0 in r²SCAN-D4. As free-energy barriers, in ωB97M-V, 8 differences between them of over 0.2 eV (0.68 on average) were 29% off, and 100% had the right sign. So ωB97M-V missed our pass mark (tenfold, with differences under 50% off and 85% right in sign). No transition metal's rate was checked, nor the slowing at low pressure. These rates aren't in the simulation.", "RuO4": {"fastest_at_400_°C": "RuO4 → RuO3 + O", "doubts": ["Some of these results are doubtful; see the notes after them."], "log10 of a ceiling on the calculated channels' forward rate per second at 200, 300 and 400 °C": {"ωB97M-V": [-20.2, -14.3, -10.3], "PBE0-D3(BJ)": [-25.2, -18.4, -13.7], "r²SCAN-D4": [-33.4, -25.1, -19.3], "ωB97M(2)": [-27.5, -20.3, -15.3], "CCSD(T)": [-25.0, -18.2, -13.6]}, "notes_on_the_results": {"doubts": ["The total lacks RuO4 → RuO2 + O2, which has no rate but may be faster."]}}, "Al(CH3)3": {"fastest_at_400_°C": "Al(CH3)3 → Al(CH3)2 + CH3", "log10 of a ceiling on the calculated channels' forward rate per second at 200, 300 and 400 °C": {"ωB97M-V": [-21.6, -14.8, -9.9], "PBE0-D3(BJ)": [-18.9, -12.6, -8.1], "r²SCAN-D4": [-17.6, -11.4, -7.1], "ωB97M(2)": [-21.1, -14.3, -9.6], "CCSD(T)": [-20.3, -13.7, -9.0]}}, "H2": {"fastest_at_400_°C": "H2 → 2 H", "log10 of a ceiling on the calculated channels' forward rate per second at 200, 300 and 400 °C": {"ωB97M-V": [-39.8, -31.6, -25.8], "PBE0-D3(BJ)": [-38.0, -30.1, -24.5], "r²SCAN-D4": [-39.4, -31.3, -25.6], "ωB97M(2)": [-39.8, -31.6, -25.8], "CCSD(T)": [-40.2, -31.9, -26.1]}}}}, "simulated_growth": {"about": "Simulated every 25 °C. Growth is the metal's atoms a nm² in the last cycle, and counts from 0.15. It's unlimited, as in chemical vapour deposition, if it's over 30 or if a dose of the precursor by itself still deposits over a quarter as much after 200 to 1,900 s of it, on the shared steps, which lack any traps or routes that this cycle's add. That deposit may then still be changing, by tenfold or more. What one reactant deposits otherwise is named at about that share, and etching is a net loss of the metal. Such rates assume an endless supply of gas. Self-limited growth needn't be saturated, since the cycle may clear the residues that stop a reactant by itself. A window is where growth is self-limited, the metal's share of the deposit is within 9 at.% of the film's, the precursor doesn't go on depositing with its residues, and no foreign solid is named. One is named only if it's favoured at the end of every dose (in unlimited growth, of the precursor's), among the elements and the incomplete set of compounds, nearly all binary, that were calculated. The face also has to hold over one atom a nm² of each of its foreign elements, even if only in whole ligands, so a solid may be favoured within a window too. Of several, the one that gains most for each of its atoms is named, though another may be more stable. Where the cycles swing, and no solid passes that test in all of them, one that passes it in over half of them is named. All four functionals put every checked deposition from a halide, a carbonyl or RuO4 too far uphill, by about half of its enthalpy's mean size, so a lack of growth, or etching, may be false even where they agree.", "doubt": "RuO3 leaves as fast as its vapour pressure in the model allows at 425 to 450 °C in rev-vdW-DF2; 625 to 650 °C in r²SCAN+rVV10; 450 to 475 and 525 °C in optB88-vdW. That rate is an upper bound, and the pressure can be several powers of ten off, so any etching, onset or end of growth there is unsure. At 350 to 400 °C in rev-vdW-DF2; 250 to 325 °C in r²SCAN+rVV10; 375 to 400 °C in optB88-vdW the cycles don't settle, but swing, and their mean is given. Such swings need the model's uniform layer, and may not be real. In rev-vdW-DF2 at 300 to 400 °C a dose converts or removes nearly all of the main solid in the one layer within reach, so with a deeper reach it might go on. Near or below the simulated amounts of O*, DFT's layers rebuild the face or react, so their saturation is unsure, and a real face may go on reacting.", "rev-vdW-DF2": {"outcomes": {"50 to 125 °C": "no growth of RuAl, with solid Al2O3 favoured", "150 to 225 °C": "self-limited growth, off the film's composition, with solid Al2O3 favoured", "250 to 275 °C": "self-limited growth, off the film's composition, with solid Al4C3 favoured", "300 °C": "self-limited growth, off the film's composition, with solid Al4C3 favoured; a dose converts or removes nearly all of the main solid within reach, so the amounts may depend on that assumed depth", "325 °C": "growth, off the film's composition, with solid Al4C3 favoured; a dose converts or removes nearly all of the main solid within reach, so the amounts may depend on that assumed depth; the co-reactant by itself, from the clean face, goes on depositing its own metal", "350 to 475 °C": "growth, off the film's composition, with solid Al2O3 favoured; a dose converts or removes nearly all of the main solid within reach, so the amounts may depend on that assumed depth; the co-reactant by itself, from the clean face, goes on depositing its own metal", "500 °C": "growth, off the film's composition; a dose converts or removes nearly all of the main solid within reach, so the amounts may depend on that assumed depth; the co-reactant by itself, from the clean face, goes on depositing its own metal", "525 to 650 °C": "the cycles deposit an excess of the co-reactant's metal, off the film's composition; a dose converts or removes nearly all of the main solid within reach, so the amounts may depend on that assumed depth; the co-reactant by itself, from the clean face, goes on depositing its own metal"}, "°C": [100, 150, 200, 250, 300, 350, 400], "Ru in a cycle": [0, 0.58, 1.2, 4.5, 5.2, 2.6, 3.5], "Al in a cycle": [0, 0, 0.037, 11, 14, 4.5, 8.9], "Ru from the precursor alone": [0, 0, 0.016, 0, 0, 0, 0], "atoms from Al(CH3)3 alone, in one dose after a long exposure of the clean face": [0, 0, 0.028, 0.054, 0.55, 4.3, 24], "where_the_layer_swings_from_cycle_to_cycle_so_that_the_last_ones'_mean_is_given": "350 to 650 °C", "at_125_°C_where_the_cycles_give_no_growth": {"left_on_each_nm2": {"H*": 5.7, "AlO*": 5.5, "RuO4*": 4.8, "O*": 0.72}, "most_limiting_step": "RuO4* + H* → RuO3(OH)*, in the dose and purge of H2. Its barrier on the bare face is 1.57 eV. Made ten times faster both ways, it raises the growth a few cycles later from 0.01 to 0.042, the most of 9 tried that pile up no residue. Over the last 20 of 200 more cycles the mean growth is 0.042 with that haste, and 0.01 without."}}, "r²SCAN+rVV10": {"outcomes": {"50 to 175 °C": "no growth of RuAl, with solid Al2O3 favoured", "200 to 225 °C": "self-limited growth, off the film's composition, with solid Al2O3 favoured", "250 °C": "self-limited growth, off the film's composition, with solid Al2O3 favoured; a dose converts or removes nearly all of the main solid within reach, so the amounts may depend on that assumed depth", "275 to 325 °C": "self-limited growth, with solid Al2O3 favoured; a dose converts or removes nearly all of the main solid within reach, so the amounts may depend on that assumed depth", "350 °C": "self-limited growth, off the film's composition, with solid Al4C3 favoured; a dose converts or removes nearly all of the main solid within reach, so the amounts may depend on that assumed depth", "375 to 425 °C": "growth, off the film's composition, with solid Al4C3 favoured; a dose converts or removes nearly all of the main solid within reach, so the amounts may depend on that assumed depth; the co-reactant by itself, from the clean face, goes on depositing its own metal", "450 to 475 °C": "growth, off the film's composition, with solid Al2O3 favoured; a dose converts or removes nearly all of the main solid within reach, so the amounts may depend on that assumed depth; the co-reactant by itself, from the clean face, goes on depositing its own metal", "500 °C": "growth, off the film's composition; a dose converts or removes nearly all of the main solid within reach, so the amounts may depend on that assumed depth; the co-reactant by itself, from the clean face, goes on depositing its own metal", "525 to 650 °C": "the cycles deposit an excess of the co-reactant's metal, off the film's composition; a dose converts or removes nearly all of the main solid within reach, so the amounts may depend on that assumed depth; the co-reactant by itself, from the clean face, goes on depositing its own metal"}, "°C": [100, 150, 200, 250, 300, 350, 400], "Ru in a cycle": [0, 0, 0.3, 2.6, 3.8, 4.8, 5.4], "Al in a cycle": [0, 0, 0, 1.8, 4.3, 14, 24], "Ru from the precursor alone": [0, 0, 0, 0, 0, 0, 0], "atoms from Al(CH3)3 alone, in one dose after a long exposure of the clean face": [0, 0.021, 0, 0.023, 0.14, 1.2, 7.5], "where_the_layer_swings_from_cycle_to_cycle_so_that_the_last_ones'_mean_is_given": "250 to 325, 375 and 450 to 650 °C", "at_175_°C_where_the_cycles_give_no_growth": {"left_on_each_nm2": {"O*": 16, "H*": 7.8, "AlO*": 5.4}, "most_limiting_step": "H* + O* → OH*, in the dose and purge of H2. Its barrier on the bare face is 1.70 eV. Made ten times faster both ways, it raises the growth a few cycles later from 0.067 to 0.56, the most of 7 tried that pile up no residue. Over the last 20 of 200 more cycles the mean growth is 0.56 with that haste, and 0.067 without."}}, "optB88-vdW": {"outcomes": {"50 to 175 °C": "no growth of RuAl, with solid Al2O3 favoured", "200 to 300 °C": "self-limited growth, off the film's composition, with solid Al2O3 favoured", "325 to 350 °C": "growth, off the film's composition, with solid Al2O3 favoured; the co-reactant by itself, from the clean face, goes on depositing its own metal", "375 °C": "growth, with solid Al2O3 favoured; a dose converts or removes nearly all of the main solid within reach, so the amounts may depend on that assumed depth; the co-reactant by itself, from the clean face, goes on depositing its own metal", "400 to 425 °C": "growth, off the film's composition, with solid Al2O3 favoured; a dose converts or removes nearly all of the main solid within reach, so the amounts may depend on that assumed depth; the co-reactant by itself, from the clean face, goes on depositing its own metal", "450 to 550 °C": "growth, off the film's composition, with solid Al2O3 favoured; the co-reactant by itself, from the clean face, goes on depositing its own metal", "575 °C": "growth, with solid Al2O3 favoured; a dose converts or removes nearly all of the main solid within reach, so the amounts may depend on that assumed depth; the co-reactant by itself, from the clean face, goes on depositing its own metal", "600 °C": "growth, off the film's composition; a dose converts or removes nearly all of the main solid within reach, so the amounts may depend on that assumed depth; the co-reactant by itself, from the clean face, goes on depositing its own metal", "625 to 650 °C": "the cycles deposit an excess of the co-reactant's metal, off the film's composition; a dose converts or removes nearly all of the main solid within reach, so the amounts may depend on that assumed depth; the co-reactant by itself, from the clean face, goes on depositing its own metal"}, "°C": [100, 150, 200, 250, 300, 350, 400], "Ru in a cycle": [0, 0.074, 0.22, 0.69, 1.1, 1.3, 1.8], "Al in a cycle": [0, 0, 0, 0, 0.018, 0.11, 2.8], "Ru from the precursor alone": [0, 0, 0, 0, 0, 0, 0], "atoms from Al(CH3)3 alone, in one dose after a long exposure of the clean face": [0.009, 0, 0.0074, 0.017, 0.1, 0.88, 5.4], "where_the_layer_swings_from_cycle_to_cycle_so_that_the_last_ones'_mean_is_given": "375 to 425 and 575 to 650 °C", "at_175_°C_where_the_cycles_give_no_growth": {"left_on_each_nm2": {"O*": 16, "AlO*": 5.5}, "most_limiting_step": "2 OH* → H2O* + O*, in the dose and purge of H2. Its barrier on the bare face is 0.64 eV. Made ten times faster both ways, it raises the growth a few cycles later from 0.12 to 0.47, the most of 7 tried that pile up no residue. Over the last 20 of 200 more cycles the mean growth is 0.47 with that haste, and 0.12 without."}}, "RPBE": {"outcomes": {"50 to 225 °C": "no growth of RuAl, with solid Al2O3 favoured", "250 to 375 °C": "self-limited growth, off the film's composition, with solid Al2O3 favoured", "400 to 500 °C": "growth, off the film's composition, with solid Al2O3 favoured; the co-reactant by itself, from the clean face, goes on depositing its own metal", "525 to 600 °C": "growth, off the film's composition; the co-reactant by itself, from the clean face, goes on depositing its own metal", "625 to 650 °C": "growth, off the film's composition; a dose converts or removes nearly all of the main solid within reach, so the amounts may depend on that assumed depth; the co-reactant by itself, from the clean face, goes on depositing its own metal"}, "°C": [100, 150, 200, 250, 300, 350, 400], "Ru in a cycle": [0, 0, 0.12, 0.17, 0.3, 0.74, 1.4], "Al in a cycle": [0, 0, 0, 0, 0, 0, 0], "Ru from the precursor alone": [0, 0, 0, 0, 0, 0, 0], "atoms from Al(CH3)3 alone, in one dose after a long exposure of the clean face": [0, 0, 0, 0, 0.025, 0.081, 0.46], "still_changing_in_the_last_cycle": "200 to 325 °C", "earlier_cycles_that_did_grow_where_the_last_doesn't,_if_ten_or_more": {"200 °C": 75, "225 °C": 78}, "where_the_layer_swings_from_cycle_to_cycle_so_that_the_last_ones'_mean_is_given": "625 to 650 °C", "at_225_°C_where_the_cycles_give_no_growth": {"left_on_each_nm2": {"O*": 12}, "most_limiting_step": "2 OH* → H2O* + O*, in the dose and purge of H2. Its barrier on the bare face is 0.58 eV. Made ten times faster both ways, it raises the growth a few cycles later from 0.11 to 0.27, the most of 8 tried that pile up no residue. Over the last 20 of 200 more cycles the mean growth is 0.17 with that haste, and 0.057 without."}}, "rev-vdW-DF2, if every adsorbate crowds every other": {"50 to 200 °C": "no growth of RuAl, with solid Al2O3 favoured", "225 to 500 °C": "self-limited growth, off the film's composition, with solid Al2O3 favoured", "525 to 650 °C": "self-limited growth, off the film's composition"}}, "one_simulated_cycle": {"about": "Cycle 32 of rev-vdW-DF2's simulation at 225 °C, on each nm². Only the largest amounts are given.", "doses": [{"dose": "RuO4", "gases_given_off_less_taken_up": {"RuO4(g)": -1.2, "CO(g)": 0.015, "H2(g)": 0.0062}, "left_after_its_purge": {"O*": 16, "AlO*": 5.3, "RuO4*": 0.084}, "change_in_solids": {"Ru(s)": 2.0, "RuAl(s)": -0.82}}, {"dose": "Al(CH3)3", "gases_given_off_less_taken_up": {"Al(CH3)3(g)": -0.072, "CH3(g)": 0.062, "H2(g)": 0.03, "CO(g)": 0.021, "RuO4(g)": 0.0064}, "left_after_its_purge": {"O*": 16, "AlO*": 5.3, "Al(CH3)2*": 0.061}, "change_in_solids": {"Ru(s)": 0.075}}, {"dose": "H2", "gases_given_off_less_taken_up": {"H2O(g)": 4.8, "H2(g)": -4.8, "CH4(g)": 0.057, "CO(g)": 0.056}, "left_after_its_purge": {"O*": 12, "AlO*": 4.5}, "change_in_solids": {"Ru(s)": -0.9, "RuAl(s)": 0.89}}]}, "simulated_window_up_to_400_°C": {"rev-vdW-DF2": "none", "r²SCAN+rVV10": "none", "optB88-vdW": "none", "RPBE": "none", "agreement": "No functional has one.", "rev-vdW-DF2, if every adsorbate crowds every other": "none", "self-limited growth, without the window's other conditions": {"rev-vdW-DF2": "150 to 300 °C", "r²SCAN+rVV10": "200 to 350 °C", "optB88-vdW": "200 to 300 °C", "RPBE": "250 to 375 °C"}}}